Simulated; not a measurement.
{"formula": "LiAcAsH", "space_group": "P4/nmm", "property": "Bader charges", "method": {"name": "r²SCAN, with Bader's analysis of the density", "program": "our DFT code", "known_error": "In our tests on over 100 crystals, our DFT code's and VASP's mean charges of an element differed by 0.01 e in the median, and by about 0.3 e at most, in perchlorates, where our DFT code's match a calculation with all the electrons."}, "notes": ["A Bader charge is not an oxidation state: in a salt it's usually smaller, and in an alloy it also counts how the atoms share the space.", "Our own script averages the atoms' charges, and gives any maximum of the density on a bond between two like atoms of a non-metal or metalloid to those atoms.", "The values leave out spin–orbit coupling."], "values": {"mean_charges_e": {"Li": 0.86, "Ac": 1.88, "As": -2.02, "H": -0.72}, "mean_basin_volumes_Å3": {"Li": 3.6, "Ac": 25.2, "As": 38.9, "H": 9.8}}, "structure": {"origin_choice": 2, "cell": {"a": 4.25, "c": 8.583}, "sites": [["Li", "2a", 0.75, 0.25, 0], ["Ac", "2c", 0.25, 0.25, 0.3295], ["As", "2c", 0.25, 0.25, 0.8144], ["H", "2b", 0.75, 0.25, 0.5]], "relaxed_in": "r²SCAN", "starting_structure": "a calculated one from the Alexandria database"}, "ground_state": {"method": "r²SCAN", "program": "our DFT code", "energy_above_hull_meV_per_atom": 0, "magnetic_order": "none"}, "notes_on_the_results": {"notes": ["The remaining notes are on the crystal's structure and ground state.", "At its size, the gap in r²SCAN is typically 20 to 40% too narrow, by our tests, and can be under half the real one."]}, "run_times": {"this_property": ["Our DFT code, r²SCAN single point with Bader charges (8 atoms, 216 k-points): 15 s on 4 vCPUs (Intel Xeon)."]}}